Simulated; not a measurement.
{"step": "Si–Si + H₂S → Si–SH + H–Si", "site": "a vacancy of O", "place": "0.3 Å into the Si₀.₇₅Ge₀.₂₅ from interface 1, the upper (001) face of Si₀.₇₅Ge₀.₂₅ under SiO₂", "stack": "HfO₂/SiO₂ on Si₀.₇₅Ge₀.₂₅(001)", "series": ["the reactions of one O vacancy (at O99, a vacancy of O) in a stack of HfO₂/SiO₂ on Si₀.₇₅Ge₀.₂₅(001), by the reagent"], "model": "The clean cell has 289 atoms and is 10.9 × 10.9 Å in the plane. It repeats 16 Å of Si₀.₇₅Ge₀.₂₅, 6 Å of amorphous SiO₂, 10 Å of amorphous HfO₂ and 6 Å of amorphous SiO₂, with no vacuum. The cell is a periodic stack of 16 Å of Si₀.₇₅Ge₀.₂₅(001), at Si's r²SCAN lattice in the plane, and 10 Å of amorphous HfO₂, of about 9.5 g/cm³, with 6 Å of amorphous SiO₂ between them on each side. The alloy is ordered, and its outermost plane on each face is all Si. The channel's two faces have 24 Si–O and 4 Si–H bonds, and 2 Si–Si between their own atoms. The film has just enough oxygen to close every shell. The learned potentials NEP89 and PET-MAD melted the film and cooled it over about 160 ps, with restraints that kept the faces' chosen bonds, the layers and a small dipole, and kept it from crystallising. It was chosen from several such quenches for a clean gap and a weak field in the channel, in r²SCAN, as HfO₂/SiO₂ on Si(001), whose elements were then changed. r²SCAN made and undid 12 defects in it, to let it settle, and relaxed its atoms and its period. A real interface has many local structures, and this is only one model.", "method": "Plane-wave PAW DFT in our DFT code, with waves that fade out about a cutoff of 510 eV and end at 561, the one k-point (¼, ¼, ¼) and 0.01 eV of Gaussian smearing. A model of springs sketched routes for this step, with its possible partners and the sides from which they meet. PET-MAD and another learned potential followed those, and proposed 8 routes. The meta-GGA r²SCAN took a single point at each one's top, and relaxed the ends of the lowest 5, with all atoms free in a fixed lattice. It ran a climbing-image nudged elastic band of five inner images on 3 of them, and the one with about the lowest top is given, with a preference for the named bonds and for low ends. The screened hybrid HSE06 then relaxed that route's ends and band again. The values in the double range-separated hybrid HISS are single points on HSE06's structures. The values in r²SCAN+rVV10 and the GGA RPBE are single points on r²SCAN's structures. The periodic images of each stage's fitted dipole are removed by this study's own model of layered dielectrics. Every functional's start, top and end were solved with a search for lower electronic states. This is one step at one site of one model, and another mechanism can be lower. The energies have no vibrations, tunnelling or temperature.", "known_errors": "Against 10 measured activation energies of H₂'s reaction with dangling bonds and of the H's loss, with zero-point terms, HSE06 was 0.35 eV off on average (16% of their size). That missed our marks, but beat predicting no change between like cases. The others' mean misses were: HISS 0.36 eV (17%), r²SCAN 0.39 eV (18%). At the Si and Ge of a channel, its barriers counted from H₂ in the gas were on average 0.33 eV too low (21%), and its energies to free an H atom 0.48 eV too high (18%). Some of the measured barriers count from H₂ dissolved in the oxide, which could move that first error by 0.1 eV (6%) either way. Those are all in Si, SiGe, SiC or SiO₂, and no other material's, passivant's or step's energy was checked. In 162 cases drawn at random, a wider search from another seed found a top over 0.1 eV lower in r²SCAN for 11, by up to 1.05 eV (65% of its barrier). In 124 cases, VASP's r²SCAN barrier on the same structures differed by 0.01 eV on average (0.9%). A site alone was relaxed once from the clean stack's structure, with no search for lower forms. ", "notes": ["In HSE06 and r²SCAN the program warned that an end may lie above its minimum, which would make the barrier from it too low.", "In HSE06 the path passes a well of at least 0.81 eV, so it is more than one step, and only one of its tops was climbed.", "In HSE06 the path dips at least 0.75 eV under its end on that side of the top, so the barrier from that dip is higher.", "In r²SCAN the path passes a well of at least 1.08 eV, so it is more than one step, and only one of its tops was climbed.", "In r²SCAN the path dips at least 0.80 eV under its end on that side of the top, so the barrier from that dip is higher."], "conventions": "The reaction energy is the end's less the start's. Each is this route's own local minimum, with the reactants or the products side by side, and their lowest form can lie well under it. Atoms keep their numbers in the clean stack, but for added ones and the site's own H, which follow those, and z runs across the layers. Each near atom is given in one periodic image, so a bond may cross the cell's edge. An IAO charge is an atom's charge in our DFT code's intrinsic atomic orbitals.", "bonds_in_HSE06": {"broken": ["Si95–Si96", "Hf140–S290", "S290–H292"], "formed": ["Si95–H292", "Si96–S290"]}, "barrier_eV": {"HSE06": 2.01, "HISS": 2.18, "r²SCAN": 1.69, "r²SCAN+rVV10": 1.67, "RPBE": 1.64}, "reverse_barrier_eV": {"HSE06": 0.55, "HISS": 0.71, "r²SCAN": 0.24, "r²SCAN+rVV10": 0.2, "RPBE": 0.03}, "reaction_energy_eV": {"HSE06": 1.46, "HISS": 1.47, "r²SCAN": 1.44, "r²SCAN+rVV10": 1.47, "RPBE": 1.6}, "eV over the neutral site alone and H₂S in the gas": {"start": {"HSE06": -0.72, "HISS": -0.82, "r²SCAN": -0.97, "r²SCAN+rVV10": -1.31, "RPBE": -0.22}, "top": {"HSE06": 1.29, "HISS": 1.37, "r²SCAN": 0.72, "r²SCAN+rVV10": 0.36, "RPBE": 1.42}, "end": {"HSE06": 0.74, "HISS": 0.65, "r²SCAN": 0.47, "r²SCAN+rVV10": 0.16, "RPBE": 1.39}}, "agreement_of_the_functionals": {"spread_of_the_barrier": "0.54 eV, or 27% of HSE06's barrier", "all_give_the_reaction_energy_one_sign": true}, "paths": {"HSE06": {"distance_along_it_angstrom": [0.0, 1.54, 3.02, 4.91, 6.6, 8.61, 10.35], "uncorrected_energy_eV": [0.0, 0.26, 2.09, 0.7, 1.32, 1.51, 1.45], "lengths_angstrom": {"Si95–Si96": [2.5, 2.52, 2.79, 3.34, 3.35, 3.4, 3.41], "Si95–H292": [3.52, 3.13, 2.04, 1.68, 1.7, 1.55, 1.53], "Si96–S290": [4.8, 4.1, 3.6, 4.55, 3.74, 2.22, 2.19], "Hf140–S290": [2.7, 2.87, 2.85, 2.48, 2.66, 4.01, 4.32], "S290–H292": [1.34, 1.35, 2.03, 4.05, 3.5, 2.74, 2.7]}}, "r²SCAN": {"distance_along_it_angstrom": [0.0, 1.46, 2.67, 4.33, 5.7, 7.9, 9.76], "uncorrected_energy_eV": [0.0, 0.2, 1.82, 1.21, 0.64, 1.72, 1.44], "lengths_angstrom": {"Si95–Si96": [2.5, 2.51, 2.51, 2.97, 3.35, 3.29, 3.36], "Si95–H292": [3.53, 3.35, 2.66, 1.89, 1.69, 1.62, 1.55], "Si96–S290": [4.77, 4.23, 3.66, 4.5, 4.37, 2.57, 2.21], "Hf140–S290": [2.7, 2.82, 2.7, 2.49, 2.5, 3.55, 4.26], "S290–H292": [1.35, 1.35, 1.97, 3.38, 3.96, 2.87, 2.72]}}}, "hydrogen's_vibrations_in_r²SCAN": {"moving_atoms_with_all_others_held": ["H292"], "harmonic_modes_per_cm": {"start": [460, 819, 2627], "top": ["595i", 706, 996], "end": [616, 903, 1704]}, "zero_point_energy_to_add_eV": {"barrier": {"H": -0.137, "D": -0.097}, "reverse_barrier": {"H": -0.094, "D": -0.067}, "reaction_energy": {"H": -0.042, "D": -0.03}}}, "rates": {"about": "Estimates as (kT/h) exp(−barrier/kT), with any zero-point term above, and with no entropy or tunnelling. They are for atoms that already lie as at that end, so the supply of a reactant isn't in them. A barrier under 0.15 eV has none, nor has a path with no top between its ends, or an end that is held or that lies over a dip. The isotope ratio is from the harmonic partition functions of the modes above. An error of 0.1 eV is a factor of 18 at 125 °C, and of 6 at 400 °C.", "forward at 125 °C": {"log10_per_second": {"HSE06": -10.8, "HISS": -12.9, "r²SCAN": -6.7, "r²SCAN+rVV10": -6.5, "RPBE": -6.1}, "spread_in_decades": 6.8, "rate_over_that_with_D_for_every_moving_H": 3.5}, "forward at 400 °C": {"log10_per_second": {"HSE06": -0.9, "HISS": -2.1, "r²SCAN": 1.5, "r²SCAN+rVV10": 1.7, "RPBE": 1.9}, "spread_in_decades": 4.0, "rate_over_that_with_D_for_every_moving_H": 2.2}}, "electrons_in_HSE06": {"gap of Si₀.₇₅Ge₀.₂₅, eV": 0.91, "start": {"iao_charges": {"S290": -0.02, "H291": 0.15, "H292": 0.16, "Si96": 0.56, "Si95": 0.54}}, "top": {"iao_charges": {"S290": -0.39, "H291": 0.11, "H292": 0.04, "Si96": 0.64, "Si95": 0.66}, "localised orbitals over the valence edge of Si₀.₇₅Ge₀.₂₅": [{"eV": 0.75, "spin": "both", "filling": 0.0, "largest_shares": {"Si95": 0.14, "H292": 0.12, "S290": 0.1, "Si96": 0.09}}]}, "end": {"iao_charges": {"S290": -0.32, "H291": 0.11, "H292": -0.17, "Si96": 0.8, "Si95": 0.73}}}, "ends_in_HSE06": {"start": [{"atom": "S290", "bonds_angstrom": {"H292": 1.344, "H291": 1.344, "Hf140": 2.704}, "bond_angles_degrees": [93.1, 94.3, 103.4]}, {"atom": "H291", "bonds_angstrom": {"S290": 1.344}}, {"atom": "H292", "bonds_angstrom": {"S290": 1.344}}, {"atom": "Si96", "bonds_angstrom": {"O107": 1.677, "Si88": 2.376, "Ge87": 2.462, "Si95": 2.496}, "bond_angles_degrees": [98.5, 102.0, 106.7, 112.2, 113.8, 121.9]}, {"atom": "Si95", "bonds_angstrom": {"O106": 1.658, "Si84": 2.379, "Si85": 2.403, "Si96": 2.496}, "bond_angles_degrees": [103.5, 104.5, 108.8, 110.7, 110.7, 118.7]}], "end": [{"atom": "S290", "bonds_angstrom": {"H291": 1.346, "Si96": 2.191}, "bond_angles_degrees": [99.0]}, {"atom": "H291", "bonds_angstrom": {"S290": 1.346}}, {"atom": "H292", "bonds_angstrom": {"Si95": 1.531}}, {"atom": "Si96", "bonds_angstrom": {"O107": 1.653, "S290": 2.191, "Ge87": 2.473, "Si88": 2.487}, "bond_angles_degrees": [87.2, 94.7, 96.4, 97.0, 141.6, 155.9]}, {"atom": "Si95", "bonds_angstrom": {"H292": 1.531, "O106": 1.629, "Si84": 2.334, "Si85": 2.345}, "bond_angles_degrees": [90.3, 104.5, 107.5, 111.0, 117.4, 121.6]}]}, "near_atoms_in_HSE06_angstrom": {"start": {"H292": [-0.67, 0.32, 1.74], "Si96": [1.54, 0.12, -1.12], "S290": [-1.73, 0.92, 2.31], "Si95": [-0.36, -1.49, -1.27], "O106": [-0.99, -1.8, 0.23], "O107": [2.14, 0.31, 0.43], "H291": [-2.39, -0.23, 2.49], "Ge87": [0.53, 1.98, -2.37], "Si84": [-2.17, -0.55, -2.49], "Si160": [-0.99, -2.8, 1.5], "O169": [-0.37, -2.02, 2.76], "Si93": [-1.43, 2.94, -1.33], "Si175": [3.22, -0.04, 1.62], "H104": [-1.17, 3.39, 0.06], "Si92": [-3.25, 1.3, -1.37], "O242": [2.51, 0.22, 3.08], "Si88": [3.2, -0.65, -2.64], "Ge79": [-0.81, 0.72, -4.01], "Si85": [0.55, -3.32, -2.53], "O220": [0.1, -3.94, 1.18], "O103": [-4.1, 1.21, 0.07], "O129": [3.64, -1.59, 1.47], "O201": [0.31, 2.64, 3.45], "O236": [-2.52, -3.19, 1.92], "Hf140": [-0.49, 1.31, 4.68], "O97": [3.37, -3.39, -0.94], "Ge80": [1.87, -2.02, -4.07], "Si282": [-0.04, -2.35, 4.31], "O139": [-0.1, -0.86, 4.97], "O214": [-4.61, 2.84, 2.06], "O173": [-2.27, 0.74, 5.48], "O143": [-3.17, -1.73, 5.13], "Si135": [-3.43, -0.32, 5.87]}, "top, those over 0.1 Å from the start": {"H292": [0.0, 0.0, 0.0], "Si96": [1.53, 0.3, -0.98], "S290": [-0.88, 0.77, 1.67], "Si95": [-0.54, -1.55, -1.2], "O106": [-1.19, -2.04, 0.2], "O107": [2.33, 0.45, 0.45], "H291": [-1.87, -0.12, 1.59], "Ge87": [0.5, 2.09, -2.31], "Si160": [-1.04, -2.95, 1.53], "O169": [-0.31, -2.2, 2.74], "Si93": [-1.46, 3.04, -1.28], "Si175": [3.32, -0.02, 1.67], "H104": [-1.21, 3.53, 0.1], "Si88": [3.11, -0.62, -2.58], "O220": [0.04, -4.07, 1.11], "O236": [-2.55, -3.3, 2.02], "Hf140": [-0.47, 1.2, 4.45], "Si282": [-0.04, -2.45, 4.31], "O173": [-2.25, 0.68, 5.35]}, "end, those over 0.1 Å from the start": {"H292": [0.58, -0.98, -1.42], "Si96": [1.66, 0.57, -0.85], "S290": [-0.07, 0.84, 0.48], "Si95": [-0.67, -1.85, -1.42], "O106": [-1.11, -2.09, 0.13], "O107": [2.77, 0.57, 0.37], "H291": [0.21, -0.12, 1.38], "Ge87": [0.52, 2.09, -2.43], "Si84": [-2.26, -0.58, -2.56], "O169": [-0.43, -1.92, 2.72], "Si93": [-1.47, 3.0, -1.41], "Si175": [3.52, 0.02, 1.7], "H104": [-1.26, 3.5, -0.02], "O242": [2.67, 0.28, 3.09], "Si88": [3.06, -0.6, -2.54], "Si85": [0.47, -3.5, -2.64], "O220": [0.07, -3.99, 1.4], "O103": [-3.92, 1.18, 0.1], "Hf140": [-0.41, 1.31, 4.76], "O97": [3.26, -3.38, -0.96], "O214": [-4.37, 2.83, 2.11], "O173": [-2.26, 0.75, 5.34]}}, "other_routes_in_r²SCAN": ["Its top lies 0.06 eV over the given one's, and in it Si96–H292 also forms and Si96–S290 doesn't change as named.", "Its top lies 0.06 eV over the given one's."], "run_times": ["r²SCAN relaxation in our DFT code (289 atoms): 197 s on 16 vCPUs (AMD EPYC).", "r²SCAN single point with a search for lower states in our DFT code, 5 runs (288 to 291 atoms): 242 to 827 s each on 32 vCPUs (AMD EPYC, AMD EPYC 9755, Intel Xeon).", "sketches of the reaction's routes from a model of springs: 5 s on 2 vCPUs (AMD EPYC).", "searches for saddles and their ends with a learned potential, and not DFT (291 atoms): 115 s on one shared H100.", "r²SCAN single point in our DFT code, 8 runs (291 atoms): 106 to 362 s each on 16 vCPUs (AMD EPYC, Intel Xeon).", "r²SCAN relaxation of a reaction's end in our DFT code, 15 runs (288 to 291 atoms): 209 to 1,130 s each on 16 vCPUs (AMD EPYC, Intel Xeon, Intel Xeon 6975P-C).", "search of the reaction's routes with the learned potential PET-MAD (291 atoms): 921 s on 16 vCPUs (AMD EPYC).", "r²SCAN elastic band in our DFT code, 3 runs (291 atoms): 1,177 to 2,057 s each on 32 vCPUs (AMD EPYC).", "HSE06 relaxation in our DFT code (289 atoms): 642 s on 32 vCPUs (AMD EPYC).", "HSE06 single point with a search for lower states in our DFT code (289 atoms): 87 s on one H200.", "HSE06 relaxation of a reaction's end in our DFT code, 2 runs (291 atoms): 427 to 1,324 s each on 32 vCPUs (AMD EPYC).", "HSE06 elastic band in our DFT code (291 atoms): 284 s on one H100.", "HSE06 single point with a search for lower states in our DFT code, 4 runs (288 to 291 atoms): 81 to 90 s each on one H100.", "HSE06 relaxation of a reaction's end in our DFT code (288 atoms): 29 s on one H100.", "HISS single point with a search for lower states in our DFT code, 5 runs (288 to 291 atoms): 105 to 135 s each on one H100.", "RPBE single point with a search for lower states in our DFT code, 5 runs (288 to 291 atoms): 91 to 643 s each on 32 vCPUs (AMD EPYC, Intel Xeon).", "r²SCAN+rVV10 single point with a search for lower states in our DFT code, 5 runs (288 to 291 atoms): 119 to 525 s each on 32 vCPUs (AMD EPYC, Intel Xeon).", "r²SCAN displacements of hydrogen in our DFT code, 3 runs (291 atoms): 332 to 638 s each on 16 vCPUs (AMD EPYC, Intel Xeon, Intel Xeon 6975P-C)."]}